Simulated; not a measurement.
{"formula": "CuMoF6", "space_group": "I4/mmm", "property": "relaxed structure and formation energy", "method": {"name": "r²SCAN+U (U = 2.7 eV on Mo)", "program": "dft", "known_error": "On oxides and halides with a U in our tests, it missed measured formation enthalpies by 0.03 eV per atom and volumes by 1% on average. Its competing phases and elements may have used any of our builds. Put on one zero, their energies agreed within 0.13 meV per atom in nine of ten, but about one magnetic run in fifty ended in another state."}, "notes": ["A learned potential took the relaxation's first steps, and DFT finished it. No distortion of lower symmetry was looked for, except any that an order of spins or orbitals brings, so the crystal may be unstable against one.", "The hull is built from a list of measured and predicted phases of these elements, in the same method. Most of those were relaxed by a learned potential and then loosely by DFT, which in a few left the potential's cell as it was.", "The energies of the metals with a U, and of O₂, F₂ and Cl₂, each have a shift that is fitted to measured formation enthalpies.", "In our tests on fluorides of Cr and Co, the method favoured the metal's higher valence by about 0.2 eV per metal atom, which bears on the energy above the hull.", "A label such as F1 counts that element's sites, in the structure's order.", "The formation energy is relative to fcc Cu, Mo's fitted energy and F₂'s fitted energy.", "The gap in r²SCAN+U may be too narrow, but a U on Mo or W can also open a gap in a crystal that is really a metal.", "r²SCAN+U can choose the wrong magnetic order, or give one to a crystal that really has none.", "With a U, an order of the d orbitals can distort a crystal far more than it really does."], "caution": "Some of these results are doubtful; see the notes after them.", "structure": {"cell": {"a": 5.673, "c": 7.774}, "sites": [["Cu", "2a", 0, 0, 0], ["Mo", "2b", 0, 0, 0.5], ["F", "4e", 0, 0, 0.2394], ["F", "8h", 0.2589, 0.2589, 0]], "relaxed_in": "r²SCAN+U (U = 2.7 eV on Mo)", "before_relaxation": {"source": "a calculated one from the Open Quantum Materials Database", "space_group": "Fm-3m", "cell": {"a": 7.842}, "sites": [["Cu", "4a", 0, 0, 0], ["Mo", "4b", 0.5, 0.5, 0.5], ["F", "24e", 0.2556, 0, 0]]}}, "values": {"formation_energy_eV_per_atom": -2.362, "energy_above_hull_meV_per_atom": 38, "band_gap_eV": 0.67, "gap_is_direct": false, "least_direct_gap_eV": 1.16, "density_g_per_cm3": 3.63, "volume_Å3_per_atom": 15.64, "magnetic_order": "ferromagnetic", "kind_of_order_is_decided_in_this_method": true, "net_moment_μB_per_formula_unit": 3.0, "dimensions_of_bonding": 3, "is_polar": false, "nearest_neighbours_Å": {"Cu–F": 1.86, "Mo–F": 1.93}, "neighbours": {"Cu": "6 F (2 at 1.86 and 4 at 2.08 Å) [CuF₆ octahedron, uneven bonds]", "Mo": "6 F (4 at 1.93 and 2 at 2.03 Å) [MoF₆ octahedron]", "F1": "1 Cu at 1.86 Å and 1 Mo at 2.03 Å (Cu–F–Mo 180°)", "F2": "1 Mo at 1.93 Å and 1 Cu at 2.08 Å (Mo–F–Cu 180°)"}, "shortest_distances_of_other_pairs_Å": {"Cu–Mo": 3.89}, "lowest_mixture_of_other_formulas": [{"formula": "CuF2", "space_group": "P2_1/c", "share_of_atoms": 0.375, "formation_energy_eV_per_atom": -1.847, "structure_is_from": "the Materials Project"}, {"formula": "MoF5", "space_group": "C2/m", "share_of_atoms": 0.375, "formation_energy_eV_per_atom": -2.623, "structure_is_from": "the Materials Project"}, {"formula": "MoF3", "space_group": "R-3c", "share_of_atoms": 0.25, "formation_energy_eV_per_atom": -2.795, "structure_is_from": "the Materials Project"}], "energy_above_that_mixture_meV_per_atom": 13}, "notes_on_the_results": {"notes": ["The crystal's relaxation began in space group Fm-3m with 8 atoms in the primitive cell, and didn't keep that symmetry.", "Through its 6 F, Cu shares corners with 6 Mo. Through its 6 F, Mo shares corners with 6 Cu.", "The crystal lies 38 meV per atom above another structure of this formula, one from the Materials Project in space group P-1. That structure has a formation energy of −2.400 eV per atom and 12.8 Å³ per atom, and is listed with 8 atoms in its primitive cell. On its own mesh of k-points, that structure's gap is 1.0 eV in r²SCAN+U (a full calculation may find another magnetic order, and a gap that differs by about 1 eV). The Materials Project or the COD lists a sample in that space group.", "Occupations of the d shells' natural orbitals, out of 1 for each spin, with U = 2.7 eV on Mo: Mo, majority 0.97 × 2, 0.31, 0.26, 0.23 and minority 0.27, 0.23, 0.19, 0.14 × 2.", "The electrons with a U may settle in several states, and this is the lowest that a search found in this cell. The orbitals with a U have less symmetry than the starting structure, and the atoms were free to follow.", "The band gap runs from the top of the valence bands at the zone-boundary point k = (0, 0, 1) in the majority spin to the bottom of the conduction bands at Γ in the other. The least direct gap within one spin lies at a point near k = (0.43, 0, 0). Here k is in the reciprocal axes of the conventional cell."]}, "run_times": {"relaxation_and_ground_state": ["The learned potential PET-MAD, first guess at the structure, which DFT may not use (8 atoms): 11 s on 4 vCPUs (AMD EPYC).", "r²SCAN+U single point, 6 runs (8 atoms): from 9 s (144 k-points, light settings) to 21 s (9×9×9 k-mesh) on 4 vCPUs (AMD EPYC), summing to 89 s.", "r²SCAN+U search for the lowest filling of the orbitals, 3 runs (8 atoms, 3×3×3 k-mesh, spin-polarised, light settings): 8 s to 3.3 min each on 4 vCPUs (AMD EPYC), summing to 5.2 min.", "r²SCAN+U single point, 18 runs (spin-polarised): from 7 s (8 atoms, 75 k-points, light settings) to 31 s (8 atoms, 8×8×8 k-mesh) on 4 vCPUs (AMD EPYC), summing to 4.4 min.", "r²SCAN+U single point, 5 runs (spin-polarised): from 13 s (16 atoms, 108 k-points, light settings) to 19 s (16 atoms, 192 k-points) on 16 vCPUs (AMD EPYC), summing to 79 s.", "r²SCAN+U relaxation (8 atoms, 7×7×7 k-mesh, spin-polarised, 12 steps): 23 s on 16 vCPUs (AMD EPYC).", "r²SCAN+U relaxation (8 atoms, 144 k-points, spin-polarised, 9 steps): 37 s on 4 vCPUs (AMD EPYC).", "r²SCAN+U relaxation, 2 runs (8 atoms): 26 s (7×7×7 k-mesh, 2 steps) and 77 s (144 k-points, 10 steps) on 4 vCPUs (AMD EPYC).", "r²SCAN+U single point with band energies (8 atoms, 384 k-points, bands at 107 k-points, spin-polarised): 10 s on 16 vCPUs (AMD EPYC).", "r²SCAN+U single point with band energies (8 atoms, 384 k-points, bands at 17 k-points, spin-polarised): 17 s on 4 vCPUs (AMD EPYC).", "Together these used 86 vCPU-minutes."]}}